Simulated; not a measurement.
{"formula": "CsHf2(AsO4)3", "space_group": "R-3c", "property": "large polarons", "method": {"name": "r²SCAN, by Fröhlich's model and Feynman's solution of it, from the band masses, the Born charges and the vibrations at Γ", "program": "dft", "known_error": "In our tests on six simple semiconductors and halides, the electrons' coupling lay within 20% of the value that follows from measurements in five (listed by Devreese, arXiv:cond-mat/0004497) and was half of it in CuCl (whose measured phonon we took from memory), and holes, edges of d or f bands and compounds of Pb, Bi or Po weren't tested."}, "notes": ["Spin–orbit coupling is left out. Where an edge is made of the levels of Hf or As, other than s levels, it can change that carrier's mass severalfold, and the other values change with the mass.", "Masses are in electron masses, at the polar phonons' energy from each band edge, and α is the Fröhlich coupling. The model leaves out short-range forces, which can trap a carrier whatever its α.", "The remaining notes are on the crystal's structure and ground state.", "The gap in r²SCAN is typically 20 to 30% too narrow, by our tests."], "values": {"electron_frohlich_coupling": 2.69, "electron_polaron_binding_meV": 164, "electron_polaron_mass_m_e": 0.98, "hole_frohlich_coupling": 8.59, "hole_polaron_binding_meV": null, "hole_polaron_mass_m_e": null, "mean_longitudinal_polar_phonon_meV": 59}, "structure": {"cell": {"a": 8.869, "c": 25.742}, "sites": [["Cs", "6b", 0, 0, 0], ["Hf", "12c", 0, 0, 0.1514], ["As", "18e", 0.2763, 0, 0.25], ["O", "36f", 0.0317, 0.1993, 0.8964], ["O", "36f", 0.0751, 0.2136, 0.1995]], "relaxed_in": "r²SCAN", "starting_structure": "a calculated one from the Materials Cloud three-dimensional crystals database, as copied in the data set Massive Atomic Diversity"}, "ground_state": {"method": "r²SCAN", "program": "dft", "energy_above_hull_meV_per_atom": 0, "magnetic_order": "none"}, "notes_on_the_results": {"notes": ["ε∞ is 3.05 and ε₀ is 9.58, and 1/ε∞ − 1/ε₀, as a mean over directions, is 0.224. The longitudinal polar modes that screen most lie between 27 and 120 meV. One mean stands for them only roughly.", "Electrons, at Γ: the conductivity mass is 0.57, and α uses ⟨√m⟩² = 0.55. Summed over the polar modes, α is 2.69, and with a mean phonon of 59 meV the length √(ħ/2mω) is 10.9 Å. The polaron is bound by 164 meV, and its mass is 0.98.", "Holes, at Γ: the conductivity mass is 8.4, and α uses ⟨√m⟩² = 5.7. Summed over the polar modes, α is 8.59, and with a mean phonon of 59 meV the length √(ħ/2mω) is 3.4 Å. The polaron is bound by 634 meV, and its mass is 480. With the band's anisotropy, the coupling adds to the polaron's mass, to first order, as α = 9.55 would in a round band. By direction and band, the masses run from about 1.9 to 9.2 or more, so one mass stands for them only roughly. The polaron's binding and mass count as no value, since so strongly coupled a carrier may well trap itself and hop, which a large polaron's model doesn't describe. Many carriers would lie further from the edge than the band was followed, so the conductivity mass and the polaron's mass are rough.", "Each band within 0.12 eV of an edge is calculated out to 0.4 Å⁻¹ from it, and interpolated smoothly between the calculated directions. The conductivity mass is from the carriers' mean squared speed in those bands, by Boltzmann's weights. Their kT is set to two fifths of the phonons' energy, so that a parabolic band's current would be carried at that energy.", "For the coupling and the range of masses, a band is taken as a parabola in each direction, which understates α and the polaron's mass where it flattens further out. Where it doesn't reach the phonons' energy, the parabola is fitted where it comes nearest to that, and is rough. In the coupling, a split-off band counts by its Boltzmann factor at 300 K, or is left out if it's over 0.04 eV away and flat in some direction. A polaron's mass is the conductivity mass times the factor that Feynman's whole solution gives for the ellipsoid that best fits its band."]}, "run_times": {"this_property": ["r²SCAN DFPT Γ-point phonons, permittivity and Born charges with their ground state (36 atoms, 16 k-points, further k-points of its own for the field's response): 6.5 min on 4 vCPUs (AMD EPYC).", "r²SCAN single point with band energies (36 atoms, 16 k-points, bands at 56 k-points): 30 s on 16 vCPUs (Intel Xeon).", "Together these used 34 vCPU-minutes."]}}